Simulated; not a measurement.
{"formula": "Ba2PdZn4Si3", "space_group": "P-4m2", "property": "plasma frequency and Fermi velocity", "method": {"name": "r²SCAN", "program": "The DFT code and BoltzTraP2 26.3.1", "known_error": "In our tests on 28 metals, its plasma frequencies missed the measured ones by 13% in the median and were mostly too high, most of all in the magnets Fe and FeSn, at 1.7 and 2.6 times the measured."}, "notes": ["BoltzTraP2 interpolated the bands from 252 irreducible k-points. The sums over the Fermi surface are at 300 K, without spin–orbit coupling. The plasma frequency is Drude's, unscreened. All electrons are taken to have one mean free path λ, which isn't calculated. Correlations that make electrons heavier are left out."], "structure": {"cell": {"a": 4.446, "c": 10.377}, "sites": [["Ba", "2g", 0, 0.5, 0.2498], ["Pd", "1a", 0, 0, 0], ["Zn", "1c", 0.5, 0.5, 0.5], ["Zn", "1d", 0, 0, 0.5], ["Zn", "2g", 0, 0.5, 0.8776], ["Si", "1b", 0.5, 0.5, 0], ["Si", "2g", 0, 0.5, 0.6295]], "relaxed_in": "r²SCAN", "starting_structure": "a calculated one from the Alexandria database"}, "values": {"plasma_frequency_eV": 3.4, "rms_fermi_velocity_1e5_m_per_s": 6.09, "resistivity_times_mean_free_path_1e-16_ohm_m2": 28.7, "lowest_plasma_frequency_eV": 1.64, "highest_plasma_frequency_eV": 3.99, "resistivity_times_mean_free_path_along_best_axis_1e-16_ohm_m2": 21.5, "resistivity_times_mean_free_path_along_worst_axis_1e-16_ohm_m2": 86.4}, "ground_state": {"method": "r²SCAN", "program": "dft", "energy_above_hull_meV_per_atom": 76, "magnetic_order": "none"}, "notes_on_the_results": {"notes": ["The plasma frequency is 3.99 eV in the ab plane and 1.64 along c, with a root mean square of 3.40. On their own k-mesh, these sums have 0.24 states per eV and atom at the Fermi level.", "The resistivity times λ is 21.5 × 10⁻¹⁶ Ω m² in the ab plane and 86.4 along c, with a harmonic mean of 28.7."]}, "run_times": {"this_property": ["r²SCAN single point with band energies (10 atoms, 256 k-points, bands at 50 k-points): 28 s on 4 vCPUs (AMD EPYC).", "r²SCAN single point with band energies, 4 runs (10 atoms, 256 k-points): from 13 s (bands at 252 k-points) to 21 s (bands at 320 k-points) on 16 vCPUs (AMD EPYC), summing to 67 s.", "BoltzTraP2, band interpolation and Boltzmann transport, 3 runs (10 atoms): from 3 s (4 bands, 50 irreducible k-points) to 4 s (4 bands, 252 irreducible k-points) on 4 vCPUs (AMD EPYC), summing to 11 s.", "Together these used 20 vCPU-minutes."]}}